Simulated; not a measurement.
{"formula": "C6H5K2NaO7", "space_group": "P-1", "property": "electric field gradients and quadrupole couplings", "method": {"name": "r²SCAN+rVV10", "program": "dft", "known_error": "In our tests on 74 crystals, 83 quadrupole couplings of various elements lay typically 10% from the measured ones, and within 25% four times in five, though small ones can be far off."}, "notes": ["The gradients are for atoms at rest. Vzz is the tensor's principal value of largest size. A coupling is the size of eQVzz/h, for the isotope's tabulated quadrupole moment Q (Stone, IAEA, INDC(NDS)-0833, 2021). A site's number counts its element's sites in the structure's order.", "Our tests had no ²H. Where water or a CH₃, NH₃ or NH₄ group turns, a measured coupling is an average, and can be far smaller.", "The remaining notes are on the crystal's structure and ground state.", "The gap in r²SCAN+rVV10 is typically 20 to 30% too narrow, by our tests."], "caution": "Some of these results are doubtful; see the notes after them.", "structure": {"cell": {"a": 5.444, "b": 7.608, "c": 11.073, "alpha": 82.37, "beta": 88.73, "gamma": 83.83}, "sites": [["K", "2i", 0.2363, 0.4572, 0.1369], ["K", "2i", 0.2511, 0.635, 0.4129], ["Na", "2i", 0.2481, 0.1289, 0.4038], ["H", "2i", 0.0084, 0.8225, 0.8172], ["H", "2i", 0.0419, 0.1187, 0.8671], ["H", "2i", 0.2643, 0.0016, 0.9697], ["H", "2i", 0.2761, 0.7025, 0.8853], ["H", "2i", 0.3482, -0.0253, 0.192], ["C", "2i", 0.2041, 0.7845, 0.8023], ["C", "2i", 0.2392, 0.0775, 0.8785], ["C", "2i", 0.2374, 0.6733, 0.6962], ["C", "2i", 0.2709, 0.0563, 0.656], ["C", "2i", 0.3333, 0.9546, 0.7839], ["C", "2i", 0.3759, 0.2429, 0.8767], ["O", "2i", 0.0493, 0.0673, 0.6227], ["O", "2i", 0.0462, 0.6206, 0.6553], ["O", "2i", 0.2623, 0.3783, 0.9138], ["O", "2i", 0.3999, 0.7667, 0.1588], ["O", "2i", 0.4071, 0.0912, 0.2023], ["O", "2i", 0.4415, 0.1222, 0.5933], ["O", "2i", 0.452, 0.6426, 0.654]], "relaxed_in": "r²SCAN+rVV10", "starting_structure": "a measured one from the Crystallography Open Database"}, "values": {"sites": {"K1": {"Vzz_1e21_V_per_m2": 1.29, "asymmetry": 0.38, "isotope": "39K", "quadrupole_coupling_size_MHz": 1.88, "highest_NQR_line_MHz": 0.961}, "K2": {"Vzz_1e21_V_per_m2": 1.68, "asymmetry": 0.84, "isotope": "39K", "quadrupole_coupling_size_MHz": 2.44, "highest_NQR_line_MHz": 1.36}, "Na": {"Vzz_1e21_V_per_m2": -0.39, "asymmetry": 0.82, "Vzz_axis": "towards a neighbouring O", "isotope": "23Na", "quadrupole_coupling_size_MHz": 0.98, "highest_NQR_line_MHz": 0.542}, "H1": {"Vzz_1e21_V_per_m2": 2.75, "asymmetry": 0.06, "isotope": "2H", "quadrupole_coupling_size_MHz": 0.19, "highest_NQR_line_MHz": 0.146}, "H2": {"Vzz_1e21_V_per_m2": 2.71, "asymmetry": 0.04, "isotope": "2H", "quadrupole_coupling_size_MHz": 0.187, "highest_NQR_line_MHz": 0.142}, "H3": {"Vzz_1e21_V_per_m2": 2.66, "asymmetry": 0.02, "isotope": "2H", "quadrupole_coupling_size_MHz": 0.184, "highest_NQR_line_MHz": 0.139}, "H4": {"Vzz_1e21_V_per_m2": 2.75, "asymmetry": 0.02, "isotope": "2H", "quadrupole_coupling_size_MHz": 0.19, "highest_NQR_line_MHz": 0.143}, "H5": {"Vzz_1e21_V_per_m2": 2.84, "asymmetry": 0.2, "isotope": "2H", "quadrupole_coupling_size_MHz": 0.196, "highest_NQR_line_MHz": 0.157}, "C1": {"Vzz_1e21_V_per_m2": -0.74, "asymmetry": 0.42}, "C2": {"Vzz_1e21_V_per_m2": -0.73, "asymmetry": 0.94}, "C3": {"Vzz_1e21_V_per_m2": 4.01, "asymmetry": 0.23}, "C4": {"Vzz_1e21_V_per_m2": 4.08, "asymmetry": 0.29}, "C5": {"Vzz_1e21_V_per_m2": 3.12, "asymmetry": 0.16}, "C6": {"Vzz_1e21_V_per_m2": 3.98, "asymmetry": 0.26}, "O1": {"Vzz_1e21_V_per_m2": -12.8, "asymmetry": 0.53, "isotope": "17O", "quadrupole_coupling_size_MHz": 7.92, "highest_NQR_line_MHz": 2.27}, "O2": {"Vzz_1e21_V_per_m2": -13.4, "asymmetry": 0.52, "isotope": "17O", "quadrupole_coupling_size_MHz": 8.29, "highest_NQR_line_MHz": 2.37}, "O3": {"Vzz_1e21_V_per_m2": -13.0, "asymmetry": 0.47, "isotope": "17O", "quadrupole_coupling_size_MHz": 8.05, "highest_NQR_line_MHz": 2.32}, "O4": {"Vzz_1e21_V_per_m2": -12.1, "asymmetry": 0.66, "isotope": "17O", "quadrupole_coupling_size_MHz": 7.47, "highest_NQR_line_MHz": 2.09}, "O5": {"Vzz_1e21_V_per_m2": -15.7, "asymmetry": 0.93, "isotope": "17O", "quadrupole_coupling_size_MHz": 9.72, "highest_NQR_line_MHz": 2.6}, "O6": {"Vzz_1e21_V_per_m2": -13.3, "asymmetry": 0.43, "isotope": "17O", "quadrupole_coupling_size_MHz": 8.23, "highest_NQR_line_MHz": 2.39}, "O7": {"Vzz_1e21_V_per_m2": -13.4, "asymmetry": 0.45, "isotope": "17O", "quadrupole_coupling_size_MHz": 8.31, "highest_NQR_line_MHz": 2.4}}}, "ground_state": {"method": "r²SCAN+rVV10", "program": "dft", "energy_above_hull_meV_per_atom": 104, "magnetic_order": "none"}, "notes_on_the_results": {"notes": ["Where the asymmetry is near 1, Vzz's sign and axis say little."]}, "run_times": {"this_property": ["r²SCAN+rVV10 single point with electric field gradients (42 atoms, 100 k-points): 25 s on 16 vCPUs (AMD EPYC)."]}}